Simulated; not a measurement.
{"formula": "CuFeV4O12", "space_group": "C2", "property": "infrared spectrum", "method": {"name": "r²SCAN+U (U = 2.5 eV on Fe and 1 eV on V), from the harmonic vibrations at Γ and the Born charges, with those charges from Berry phases, and with the electronic permittivity in HSE06", "program": "dft", "known_error": "In our tests of r²SCAN on 200 measured infrared and Raman lines of 41 crystals, half of the frequencies were within 1.6% and nine in ten within 7%, soft ones worst, but no intensity was compared with a measurement; none of those tests was on a magnet."}, "notes": ["In our tests HSE06's electronic permittivity was 5% below the measured one in MnO, and 7 to 25% below PBEsol+U's in four oxides.", "By symmetry, the optical modes are 25A + 26B, seen in both Raman and infrared spectra.", "Only a few kinds of bond are examined in naming a mode's motion, so it may also stretch others.", "The lines are at their harmonic, transverse frequencies. Stability away from Γ wasn't calculated. Intensities are areas, averaged over directions and for a mole of the formula as it's written. A relative one has the largest as 100. Brackets give the direction of the field that is absorbed. Only the main shares of the kinetic energy are given.", "The remaining notes are on the crystal's structure and ground state.", "r²SCAN binds monovalent Cu in oxides too weakly against divalent Cu and the metal, by about 0.1 eV for each Cu atom in our test against measurement. So it makes Cu₂O unstable against CuO and Cu, though the real one is stable.", "In our tests on oxides, the gap in r²SCAN with a U missed measured ones by 0.5 eV on average, and was about as often too wide as too narrow.", "r²SCAN+U can choose the wrong magnetic order, or give one to a crystal that really has none."], "caution": "The crystal's structure or ground state is in some doubt; see the notes after the results.", "structure": {"cell": {"a": 9.907, "b": 8.884, "c": 5.794, "beta": 110.34}, "sites": [["Cu", "2a", 0, -0.0023, 0], ["Fe", "2b", 0, 0.8227, 0.5], ["V", "4c", 0.2002, 0.4965, 0.4894], ["V", "4c", 0.2062, 0.314, -0.0001], ["O", "4c", 0.1108, 0.8293, 0.8697], ["O", "4c", 0.1191, 0.9877, 0.4141], ["O", "4c", 0.1337, 0.4124, 0.1982], ["O", "4c", 0.141, 0.6744, 0.4713], ["O", "4c", 0.1451, 0.3928, 0.6984], ["O", "4c", 0.1541, 0.1384, 0.9838]], "relaxed_in": "r²SCAN+U (U = 2.5 eV on Fe and 1 eV on V)", "starting_structure": "a calculated one from the Materials Project"}, "values": {"infrared_active_lines": 51, "strongest_line_cm-1": 674, "its_intensity_km_per_mol": 8703, "total_intensity_km_per_mol": 23167, "highest_polar_longitudinal_frequency_cm-1": 982, "lines": [{"frequency_cm-1": 69, "symmetry": "B (⊥ b)", "relative_intensity": 0, "raman_active": true, "kinetic_energy": "Cu 43%, O 36%, V 19%"}, {"frequency_cm-1": 83, "symmetry": "B (⊥ b)", "relative_intensity": 0, "raman_active": true, "kinetic_energy": "O 51%, V 36%"}, {"frequency_cm-1": 92, "symmetry": "A (∥ b)", "relative_intensity": 0, "raman_active": true, "kinetic_energy": "O 46%, V 44%"}, {"frequency_cm-1": 94, "symmetry": "B (⊥ b)", "relative_intensity": 0, "raman_active": true, "kinetic_energy": "O 59%, Cu 39%"}, {"frequency_cm-1": 108, "symmetry": "A (∥ b)", "relative_intensity": 0, "raman_active": true, "kinetic_energy": "Cu 48%, O 30%, V 21%"}, {"frequency_cm-1": 115, "symmetry": "A (∥ b)", "relative_intensity": 0, "raman_active": true, "kinetic_energy": "O 70%, V 27%"}, {"frequency_cm-1": 124, "symmetry": "A (∥ b)", "relative_intensity": 0, "raman_active": true, "kinetic_energy": "O 55%, V 23%, Fe 16%"}, {"frequency_cm-1": 127, "symmetry": "B (⊥ b)", "relative_intensity": 0, "raman_active": true, "kinetic_energy": "Cu 40%, O 24%, Fe 20%"}, {"frequency_cm-1": 155, "symmetry": "A (∥ b)", "relative_intensity": 0, "raman_active": true, "kinetic_energy": "O 47%, V 30%, Fe 17%"}, {"frequency_cm-1": 162, "symmetry": "B (⊥ b)", "relative_intensity": 1, "raman_active": true, "kinetic_energy": "O 54%, Fe 22%, V 16%"}, {"frequency_cm-1": 176, "symmetry": "B (⊥ b)", "relative_intensity": 2, "raman_active": true, "kinetic_energy": "Fe 46%, O 40%"}, {"frequency_cm-1": 182, "symmetry": "A (∥ b)", "relative_intensity": 0, "raman_active": true, "kinetic_energy": "O 74%, Fe 16%"}, {"frequency_cm-1": 191, "symmetry": "B (⊥ b)", "relative_intensity": 0, "raman_active": true, "kinetic_energy": "O 64%, V 24%"}, {"frequency_cm-1": 209, "symmetry": "A (∥ b)", "relative_intensity": 0, "raman_active": true, "kinetic_energy": "O 58%, V 30%"}, {"frequency_cm-1": 210, "symmetry": "B (⊥ b)", "relative_intensity": 0, "raman_active": true, "kinetic_energy": "O 72%, V 25%"}, {"frequency_cm-1": 222, "symmetry": "B (⊥ b)", "relative_intensity": 0, "raman_active": true, "kinetic_energy": "O 63%, V 30%"}, {"frequency_cm-1": 224, "symmetry": "A (∥ b)", "relative_intensity": 0, "raman_active": true, "kinetic_energy": "O 78%, V 22%"}, {"frequency_cm-1": 227, "symmetry": "B (⊥ b)", "relative_intensity": 0, "raman_active": true, "kinetic_energy": "O 77%, V 17%"}, {"frequency_cm-1": 237, "symmetry": "A (∥ b)", "relative_intensity": 0, "raman_active": true, "kinetic_energy": "O 75%"}, {"frequency_cm-1": 270, "symmetry": "B (⊥ b)", "relative_intensity": 5, "raman_active": true, "kinetic_energy": "O 53%, Cu 17%, Fe 16%"}, {"frequency_cm-1": 270, "symmetry": "A (∥ b)", "relative_intensity": 0, "raman_active": true, "kinetic_energy": "O 74%, V 24%"}, {"frequency_cm-1": 285, "symmetry": "B (⊥ b)", "relative_intensity": 0, "raman_active": true, "kinetic_energy": "O 92%"}, {"frequency_cm-1": 287, "symmetry": "B (⊥ b)", "relative_intensity": 2, "raman_active": true, "kinetic_energy": "O 79%"}, {"frequency_cm-1": 288, "symmetry": "A (∥ b)", "relative_intensity": 0, "raman_active": true, "kinetic_energy": "O 86%"}, {"frequency_cm-1": 304, "symmetry": "A (∥ b)", "relative_intensity": 4, "raman_active": true, "kinetic_energy": "O 60%, Fe 23%, V 17%"}, {"frequency_cm-1": 304, "symmetry": "B (⊥ b)", "relative_intensity": 1, "raman_active": true, "kinetic_energy": "O 76%, V 18%"}, {"frequency_cm-1": 329, "symmetry": "B (⊥ b)", "relative_intensity": 8, "raman_active": true, "kinetic_energy": "O 61%, Fe 25%"}, {"frequency_cm-1": 335, "symmetry": "A (∥ b)", "relative_intensity": 0, "raman_active": true, "kinetic_energy": "O 85%, V 15%"}, {"frequency_cm-1": 345, "symmetry": "A (∥ b)", "relative_intensity": 0, "raman_active": true, "kinetic_energy": "O 93%"}, {"frequency_cm-1": 349, "symmetry": "B (⊥ b)", "relative_intensity": 2, "raman_active": true, "kinetic_energy": "O 92%"}, {"frequency_cm-1": 358, "symmetry": "A (∥ b)", "relative_intensity": 3, "raman_active": true, "kinetic_energy": "O 83%"}, {"frequency_cm-1": 363, "symmetry": "B (⊥ b)", "relative_intensity": 3, "raman_active": true, "kinetic_energy": "O 91%"}, {"frequency_cm-1": 376, "symmetry": "A (∥ b)", "relative_intensity": 0, "raman_active": true, "kinetic_energy": "O 94%"}, {"frequency_cm-1": 384, "symmetry": "B (⊥ b)", "relative_intensity": 0, "raman_active": true, "kinetic_energy": "O 91%"}, {"frequency_cm-1": 414, "symmetry": "A (∥ b)", "relative_intensity": 2, "raman_active": true, "kinetic_energy": "O 86%"}, {"frequency_cm-1": 487, "symmetry": "B (⊥ b)", "relative_intensity": 1, "raman_active": true, "kinetic_energy": "O 62%, V 37%"}, {"frequency_cm-1": 536, "symmetry": "A (∥ b)", "relative_intensity": 0, "raman_active": true, "kinetic_energy": "O 64%, V 35%"}, {"frequency_cm-1": 590, "symmetry": "A (∥ b)", "relative_intensity": 0, "raman_active": true, "kinetic_energy": "V 62%, O 38%", "motion": "stretches V–O"}, {"frequency_cm-1": 591, "symmetry": "B (⊥ b)", "relative_intensity": 4, "raman_active": true, "kinetic_energy": "V 66%, O 34%", "motion": "stretches V–O"}, {"frequency_cm-1": 674, "symmetry": "B (⊥ b)", "relative_intensity": 100, "raman_active": true, "kinetic_energy": "O 77%, V 23%", "motion": "stretches V–O"}, {"frequency_cm-1": 682, "symmetry": "A (∥ b)", "relative_intensity": 0, "raman_active": true, "kinetic_energy": "O 78%, V 22%", "motion": "stretches V–O"}, {"frequency_cm-1": 740, "symmetry": "A (∥ b)", "relative_intensity": 15, "raman_active": true, "kinetic_energy": "O 70%, V 30%", "motion": "stretches V–O"}, {"frequency_cm-1": 755, "symmetry": "B (⊥ b)", "relative_intensity": 26, "raman_active": true, "kinetic_energy": "O 68%, V 31%", "motion": "stretches V–O"}, {"frequency_cm-1": 806, "symmetry": "B (⊥ b)", "relative_intensity": 25, "raman_active": true, "kinetic_energy": "O 69%, V 31%", "motion": "stretches V–O"}, {"frequency_cm-1": 828, "symmetry": "A (∥ b)", "relative_intensity": 13, "raman_active": true, "kinetic_energy": "O 66%, V 33%", "motion": "stretches V–O"}, {"frequency_cm-1": 856, "symmetry": "B (⊥ b)", "relative_intensity": 4, "raman_active": true, "kinetic_energy": "O 70%, V 30%", "motion": "stretches V–O"}, {"frequency_cm-1": 871, "symmetry": "A (∥ b)", "relative_intensity": 26, "raman_active": true, "kinetic_energy": "O 84%, V 15%", "motion": "stretches V–O"}, {"frequency_cm-1": 903, "symmetry": "B (⊥ b)", "relative_intensity": 1, "raman_active": true, "kinetic_energy": "O 98%", "motion": "stretches V–O"}, {"frequency_cm-1": 924, "symmetry": "A (∥ b)", "relative_intensity": 6, "raman_active": true, "kinetic_energy": "O 90%", "motion": "stretches V–O"}, {"frequency_cm-1": 933, "symmetry": "A (∥ b)", "relative_intensity": 2, "raman_active": true, "kinetic_energy": "O 78%, V 22%", "motion": "stretches V–O"}, {"frequency_cm-1": 944, "symmetry": "B (⊥ b)", "relative_intensity": 2, "raman_active": true, "kinetic_energy": "O 74%, V 26%", "motion": "stretches V–O"}]}, "ground_state": {"method": "r²SCAN+U", "program": "dft", "energy_above_hull_meV_per_atom": 19, "magnetic_order": "antiferromagnetic", "kind_of_order_is_decided_in_this_method": false}, "notes_on_the_results": {"notes": ["The Born charges, as means over directions and each element's atoms, are 0.72 for Cu, 5.01 for Fe, 4.55 for V and −1.99 for O. A line's dipole needn't follow from the mean Born charges, since their principal values run from 0.35 to 1.08 for Cu, from 3.94 to 6.12 for Fe, from 3.42 to 5.93 for V and from −5.94 to −0.51 for O.", "The remaining notes are on the crystal's structure and ground state.", "The magnetic order is undecided, since the lowest states are too close to rank with confidence.", "The gap depends on the order: in r²SCAN+U and on the same k-points, another state, with a net moment of 5.0 μB per formula unit, has a gap that is 0.17 eV narrower."]}, "run_times": {"this_property": ["r²SCAN+U finite-difference Γ-point phonons with their ground state (36 atoms, 84 k-points, spin-polarised): 4.2 h on 16 vCPUs (Intel Xeon).", "r²SCAN+U single point with Berry-phase polarisation, 55 runs (36 atoms, 140 k-points, spin-polarised): 74 s to 6.8 min each on 16 vCPUs, summing to 3.1 h.", "HSE06 single point (36 atoms, 20 k-points, spin-polarised): 18 min on 16 vCPUs (AMD EPYC).", "HSE06 DFPT permittivity and Born charges with their ground state (36 atoms, 20 k-points, further k-points of its own for the field's response, spin-polarised): 25 min on 32 vCPUs (Intel Xeon).", "Together these used 134 vCPU-hours."]}}